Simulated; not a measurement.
{"material": "amorphous SiO₂/largely crystalline HfO₂ with an oxide layer of 75% U and 25% Te", "family": "dipole layers between amorphous silica and largely crystalline hafnia", "design": {"dopant": "Te", "codopant": "U", "share": 75}, "added_cations_1e14_per_cm2": {"Te": 1.81, "U": 5.44}, "method": "Learned potentials made this structure. NEP89 quenched the two films, and PET-MAD relaxed them, and then, with every mass set to 25 u, melted the middle of the stack at 5000 K, held it at 3200 K for 4.5 ps, cooled it to 1400 K in 9 ps and then to 100 K, and relaxed it. r²SCAN at 500 eV (PAW, Γ point, dipole correction) then relaxed it for up to 12 steps, towards 0.12 eV/Å. Atoms tagged 0 stayed where the potentials put them, and those tagged 2 moved as one body. The undoped stacks' and crystalline oxides' values were calculated beforehand in the DFT code, with the same PAW files. A threshold shift is the vacuum step of a blank, which is the same stack with a layer of HfO₂, less this stack's.", "check_against_measurements": "This method missed its check: for six elements, differences between mean shifts were 0.32 V off, where 0.25 was allowed and predicting no change gives 0.44. That supports a large change's direction, and not its size. The other quantities are unchecked. No measured shift was compared for Te. No measured shift was compared for U.", "limits": "There is no silicon channel, gate metal or fixed charge, and the layer was put at the interface by hand. The potentials have no explicit long-range electrostatics. PET-MAD's energies favour large dipoles more than r²SCAN's do, so it probably exaggerates differences between layers. The slab's free faces can set its gap. The melt's height is fixed by an assumed volume for each oxide, which the added thickness mostly repeats.", "note": "This is one small glass. Its step scatters from glass to glass by 0.6 to 1.2 V, depending on the layer, so only the mean of many is a prediction. A state's shares are as the DFT code divides it among the atoms, and another division would give other shares.", "zero_of_the_shifts": "The blank only adds HfO₂ to HfO₂, which should shift nothing, yet its vacuum step lies 0.26 ± 0.05 V from that of the stack with no layer, for an unknown cause. So the zero of these shifts is unsure by about that much, and those from the blank were mostly more negative than the measured ones.", "threshold_shift_of_all_cells_V": {"mean": -0.305, "standard_error": 0.071, "cells": 121, "mean_from_the_stack_with_no_layer": -0.029}, "r2SCAN": {"vacuum_step_hafnia_less_silica_eV": -1.536, "slab_gap_eV": 2.127, "highest_filled_state_shares": {"O": 0.79, "Si": 0.01, "Hf": 0.01, "U": 0.19, "Te": 0.01}, "lowest_empty_state_shares": {"O": 0.1, "Si": 0.0, "Hf": 0.0, "U": 0.9, "Te": 0.0}, "threshold_shift_V": -0.087, "largest_force_left_eV_per_angstrom": 0.311, "dopants": {"Te": {"effective_coordination_number": 2.98, "oxygen_bond_angstrom": 1.881, "share_of_its_oxygens_on_Si": 0.5, "share_of_its_oxygens_on_Hf": 0.33}, "U": {"effective_coordination_number": 4.3, "oxygen_bond_angstrom": 1.995, "share_of_its_oxygens_on_Si": 0.19, "share_of_its_oxygens_on_Hf": 0.38}}, "Si_O_Si_bridges": 44, "oxygens_on_one_Si": 8, "O_O_bonds": 0}, "structure_from_the_learned_potentials": {"cell_angstrom": [10.5, 10.5, 30.0], "elements": "O Si O Si O O O Si Si Si Si O O O O O O O Si O O O O O O O O Si Si O O O Si Si Si Si O O O O O Si O Si Si O O Si O O O Si Si Si O O Si O O O O O O O O O O Si Si O O Si O O O O Hf O Hf O Hf O O O O O O O Hf O O O O Hf O Hf Hf Hf Hf Hf O O O O O O O O Hf Hf O O O O O O O O Hf Hf O O Hf O Hf O O Hf O Hf O Hf O O Hf O Hf O Hf Hf O Hf O O O O O O U O O O U U Te U O O U O U O O O O O Te O O O O O O O", "tags": "111000110111011110001100110111010010110011110001111000000001000001000001122112111111121221121221221122221211112111222112122222222112112122121122111111111111111111111111111111", "positions_angstrom": [[8.134, 7.843, 12.089], [0.488, 4.711, 10.201], [6.054, 2.664, 9.314], [8.991, 2.382, 6.17], [5.299, 9.043, 7.069], [9.316, 6.219, 5.084], [10.463, 3.48, 11.143], [7.592, 1.356, 11.522], [4.609, 7.704, 7.652], [1.979, 6.771, 12.097], [5.112, 2.486, 10.674], [1.743, 0.053, 10.231], [9.418, 9.768, 7.431], [8.151, 2.708, 12.239], [6.914, 5.62, 9.453], [3.321, 6.073, 12.574], [4.236, 5.218, 9.468], [3.86, 3.095, 7.957], [1.38, 1.75, 6.529], [6.755, 5.609, 5.076], [0.954, 7.094, 13.368], [4.88, 7.637, 9.216], [10.026, 8.776, 5.083], [5.055, 3.831, 5.817], [6.66, 3.993, 15.002], [8.223, 1.382, 10.016], [8.08, 2.36, 7.524], [5.468, 6.256, 9.879], [8.904, 9.202, 12.646], [10.39, 9.453, 12.019], [10.437, 7.407, 7.281], [5.968, 1.346, 11.498], [5.292, 5.45, 5.75], [2.692, 6.386, 6.101], [2.721, 0.975, 9.292], [8.342, 5.941, 8.71], [5.7, 6.855, 11.362], [9.667, 5.341, 9.448], [0.071, 2.704, 6.442], [8.96, 0.892, 5.465], [1.753, 4.178, 9.329], [9.596, 3.365, 12.502], [1.057, 5.868, 11.134], [0.945, 9.24, 10.776], [9.948, 10.167, 5.933], [8.339, 5.241, 7.269], [8.464, 3.611, 5.251], [7.264, 1.715, 8.755], [8.065, 0.025, 12.256], [10.37, 2.391, 13.586], [10.393, 4.237, 19.008], [4.161, 2.634, 6.435], [5.199, 0.071, 7.584], [8.218, 5.172, 5.65], [0.951, 0.298, 5.93], [2.693, 2.35, 5.763], [10.4, 7.28, 5.651], [2.547, 5.174, 7.194], [3.906, 0.121, 8.562], [10.493, 8.655, 9.589], [8.208, 7.57, 8.55], [5.4, 6.366, 7.117], [3.919, 6.022, 5.066], [6.625, 0.3, 8.291], [1.715, 1.569, 8.092], [3.582, 1.972, 10.305], [4.995, 1.237, 6.458], [9.597, 8.398, 8.281], [3.162, 4.442, 8.522], [3.12, 7.67, 6.995], [1.366, 6.71, 5.249], [6.586, 7.475, 12.577], [2.501, 0.811, 19.194], [1.839, 9.679, 24.929], [1.84, 6.181, 24.933], [2.774, 2.525, 21.119], [3.815, 4.338, 20.895], [1.837, 2.678, 24.93], [6.492, 2.784, 19.596], [0.156, 6.088, 21.175], [3.984, 0.93, 20.763], [2.952, 6.25, 21.021], [2.62, 8.039, 19.249], [5.472, 6.379, 21.313], [0.113, 7.964, 19.323], [4.244, 4.431, 22.92], [4.76, 1.814, 19.087], [9.493, 4.437, 22.919], [2.99, 7.93, 24.505], [4.262, 3.236, 16.846], [5.382, 9.717, 20.999], [9.497, 7.929, 22.92], [5.253, 4.496, 19.545], [2.986, 0.929, 24.502], [6.764, 0.932, 23.116], [1.507, 6.314, 19.534], [0.404, 9.679, 23.4], [5.654, 6.181, 23.404], [4.037, 7.998, 20.794], [9.228, 7.85, 20.764], [9.49, 0.936, 22.917], [1.519, 4.431, 23.115], [9.53, 9.683, 24.868], [9.528, 2.684, 24.87], [8.122, 6.091, 20.975], [9.532, 6.181, 24.875], [1.721, 5.915, 17.565], [5.363, 0.49, 15.498], [1.342, 9.659, 19.729], [9.27, 4.398, 20.727], [6.768, 4.432, 23.114], [3.789, 3.434, 13.935], [2.324, 4.368, 19.57], [1.638, 2.746, 17.464], [4.24, 0.93, 22.92], [7.091, 6.18, 24.933], [4.281, 9.682, 24.877], [10.475, 0.845, 19.363], [0.603, 4.389, 17.041], [8.235, 0.931, 24.501], [2.813, 9.696, 21.136], [4.281, 6.178, 24.873], [8.24, 7.93, 24.504], [1.524, 7.93, 23.114], [2.986, 4.428, 24.504], [7.088, 2.683, 24.931], [6.771, 7.929, 23.116], [5.65, 2.682, 23.403], [7.09, 9.68, 24.93], [9.087, 0.915, 20.799], [6.703, 2.636, 17.445], [5.652, 9.68, 23.405], [0.09, 2.724, 21.231], [0.102, 9.645, 21.318], [0.401, 2.681, 23.401], [8.077, 2.762, 20.982], [8.238, 4.431, 24.503], [1.515, 0.93, 23.113], [1.348, 2.546, 19.576], [0.403, 6.182, 23.404], [5.362, 2.608, 21.342], [6.551, 6.115, 19.616], [4.246, 7.936, 22.922], [4.278, 2.68, 24.872], [5.228, 7.676, 19.093], [0.794, 4.924, 15.064], [2.079, 8.203, 11.309], [7.759, 4.444, 19.017], [7.552, 4.155, 16.699], [9.566, 2.902, 16.292], [7.49, 0.972, 19.394], [2.709, 0.176, 16.537], [6.726, 9.542, 18.937], [6.825, 9.787, 15.2], [10.124, 6.157, 14.325], [4.893, 4.8, 13.536], [5.174, 3.815, 11.596], [6.452, 6.163, 13.563], [3.703, 1.563, 17.007], [6.087, 8.784, 13.389], [4.41, 6.97, 16.927], [7.822, 7.744, 19.101], [8.007, 1.245, 14.826], [8.141, 9.571, 20.774], [9.372, 4.881, 13.091], [9.051, 5.399, 16.58], [9.812, 1.417, 15.16], [5.954, 5.82, 17.434], [8.801, 9.108, 14.273], [5.181, 10.13, 18.064], [7.743, 9.938, 17.079], [6.026, 8.167, 16.117], [3.17, 8.12, 16.401], [4.279, 5.828, 15.266]]}, "structure_after_r2SCAN": {"cell_angstrom": [10.5, 10.5, 30.0], "elements": "O Si O Si O O O Si Si Si Si O O O O O O O Si O O O O O O O O Si Si O O O Si Si Si Si O O O O O Si O Si Si O O Si O O O Si Si Si O O Si O O O O O O O O O O Si Si O O Si O O O O Hf O Hf O Hf O O O O O O O Hf O O O O Hf O Hf Hf Hf Hf Hf O O O O O O O O Hf Hf O O O O O O O O Hf Hf O O Hf O Hf O O Hf O Hf O Hf O O Hf O Hf O Hf Hf O Hf O O O O O O U O O O U U Te U O O U O U O O O O O Te O O O O O O O", "tags": "111000110111011110001100110111010010110011110001111000000001000001000001122112111111121221121221221122221211112111222112122222222112112122121122111111111111111111111111111111", "positions_angstrom": [[8.136, 7.772, 12.045], [0.478, 4.676, 10.206], [6.046, 2.648, 9.318], [8.991, 2.382, 6.17], [5.299, 9.043, 7.069], [9.316, 6.219, 5.084], [10.43, 3.428, 11.119], [7.578, 1.308, 11.495], [4.609, 7.704, 7.652], [1.991, 6.707, 12.135], [5.096, 2.434, 10.664], [1.752, -0.004, 10.224], [9.418, 9.768, 7.431], [8.098, 2.664, 12.232], [6.912, 5.612, 9.446], [3.341, 6.028, 12.648], [4.23, 5.209, 9.473], [3.86, 3.095, 7.957], [1.38, 1.75, 6.529], [6.755, 5.609, 5.076], [0.965, 7.007, 13.41], [4.869, 7.632, 9.214], [10.026, 8.776, 5.083], [5.055, 3.831, 5.817], [6.75, 3.896, 14.994], [8.226, 1.373, 10.002], [8.08, 2.36, 7.524], [5.462, 6.245, 9.854], [8.893, 9.135, 12.596], [10.395, 9.387, 12.016], [10.437, 7.407, 7.281], [5.956, 1.286, 11.47], [5.292, 5.45, 5.75], [2.692, 6.386, 6.101], [2.706, 0.95, 9.288], [8.342, 5.941, 8.71], [5.67, 6.832, 11.34], [9.668, 5.351, 9.466], [0.071, 2.704, 6.442], [8.96, 0.892, 5.465], [1.746, 4.169, 9.323], [9.567, 3.283, 12.478], [1.078, 5.774, 11.194], [0.958, 9.182, 10.778], [9.948, 10.167, 5.933], [8.339, 5.241, 7.269], [8.464, 3.611, 5.251], [7.264, 1.713, 8.748], [8.082, -0.027, 12.2], [10.283, 2.236, 13.537], [10.604, 3.939, 18.932], [4.161, 2.634, 6.435], [5.199, 0.071, 7.584], [8.218, 5.172, 5.65], [0.951, 0.298, 5.93], [2.693, 2.35, 5.763], [10.4, 7.28, 5.651], [2.547, 5.174, 7.194], [3.906, 0.121, 8.562], [10.503, 8.613, 9.589], [8.208, 7.57, 8.55], [5.4, 6.366, 7.117], [3.919, 6.022, 5.066], [6.625, 0.3, 8.291], [1.715, 1.569, 8.092], [3.561, 1.95, 10.305], [4.995, 1.237, 6.458], [9.597, 8.398, 8.281], [3.162, 4.442, 8.522], [3.12, 7.67, 6.995], [1.366, 6.71, 5.249], [6.593, 7.396, 12.537], [2.787, 0.54, 19.037], [1.962, 9.339, 24.836], [1.962, 5.841, 24.841], [2.978, 2.236, 20.945], [4.025, 4.083, 20.781], [1.96, 2.338, 24.837], [6.713, 2.374, 19.522], [0.268, 5.762, 21.067], [4.156, 0.582, 20.713], [3.022, 5.941, 20.946], [2.764, 7.716, 19.11], [5.525, 5.906, 21.216], [0.236, 7.679, 19.244], [4.367, 4.091, 22.827], [5.406, 0.767, 19.096], [9.616, 4.097, 22.826], [3.112, 7.59, 24.412], [4.416, 2.589, 17.098], [5.514, 9.343, 20.979], [9.62, 7.589, 22.828], [5.47, 4.071, 19.417], [3.109, 0.589, 24.409], [6.887, 0.592, 23.024], [1.613, 5.99, 19.427], [0.526, 9.339, 23.307], [5.777, 5.841, 23.311], [4.11, 7.644, 20.732], [9.318, 7.579, 20.66], [9.613, 0.596, 22.824], [1.642, 4.091, 23.022], [9.653, 9.343, 24.775], [9.651, 2.344, 24.777], [8.247, 5.784, 20.896], [9.654, 5.841, 24.783], [1.753, 5.662, 17.456], [5.237, 0.258, 15.403], [1.488, 9.349, 19.593], [9.427, 4.098, 20.635], [6.891, 4.092, 23.021], [3.866, 3.288, 13.98], [2.574, 4.097, 19.403], [1.754, 2.427, 17.313], [4.363, 0.59, 22.827], [7.214, 5.84, 24.84], [4.404, 9.342, 24.785], [10.756, 0.539, 19.256], [0.72, 4.108, 16.91], [8.358, 0.591, 24.409], [2.93, 9.39, 21.015], [4.404, 5.838, 24.78], [8.363, 7.59, 24.411], [1.646, 7.59, 23.021], [3.109, 4.088, 24.411], [7.21, 2.343, 24.838], [6.894, 7.589, 23.023], [5.773, 2.342, 23.311], [7.212, 9.34, 24.838], [9.342, 0.612, 20.69], [6.876, 2.368, 17.38], [5.774, 9.34, 23.312], [0.261, 2.404, 21.114], [0.227, 9.343, 21.196], [0.524, 2.341, 23.308], [8.237, 2.428, 20.897], [8.361, 4.091, 24.41], [1.638, 0.59, 23.02], [1.549, 2.3, 19.456], [0.526, 5.842, 23.311], [5.504, 2.255, 21.208], [6.698, 5.802, 19.55], [4.368, 7.596, 22.83], [4.4, 2.34, 24.779], [5.356, 7.343, 19.146], [0.87, 4.727, 14.957], [2.076, 8.129, 11.322], [7.963, 4.125, 18.93], [7.667, 3.935, 16.68], [9.62, 2.657, 16.218], [7.926, 0.671, 19.174], [2.478, -0.24, 16.414], [6.761, 9.387, 18.95], [6.806, 9.567, 15.214], [10.178, 6.008, 14.352], [4.906, 4.692, 13.54], [5.131, 3.758, 11.601], [6.46, 6.069, 13.497], [3.636, 1.022, 16.873], [6.124, 8.732, 13.339], [4.662, 6.892, 16.871], [7.88, 7.522, 19.086], [7.925, 1.071, 14.885], [8.239, 9.336, 20.716], [9.385, 4.786, 13.109], [9.217, 5.149, 16.584], [9.76, 1.18, 15.058], [6.165, 5.661, 17.422], [8.792, 9.054, 14.226], [5.315, 9.241, 17.592], [7.766, 9.606, 17.065], [6.312, 7.702, 15.735], [3.432, 7.892, 16.084], [4.355, 5.521, 15.369]]}, "run_times": ["melt and quench of 2 cells with the learned potential PET-MAD, 64 runs (174 atoms): 2,227 to 6,177 s each on 4 vCPUs (AMD EPYC, Intel Xeon).", "r²SCAN relaxation, 127 runs (174 atoms): 573 to 6,241 s each on 16 vCPUs (AMD EPYC, Intel Xeon).", "HSE06 single point, 4 runs (174 atoms): 844 to 1,177 s each on 16 vCPUs (AMD EPYC)."]}